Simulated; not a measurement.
{"formula": "Y3NbCo8", "space_group": "R3m", "property": "magnetic ground state among collinear orders", "method": {"name": "r²SCAN", "program": "dft", "known_error": "On metals of V to Ni other than oxides and halides in our tests, it told rightly whether a magnet has a net moment or is an antiferromagnet in 82 of 96, made strong magnets' net moments 14% too large on average, and gave moments to 13 of 22 that have no magnetic order. Its competing phases and elements may have used any of our builds. Put on one zero, their energies agreed within 0.13 meV per atom in nine of ten, but about one magnetic run in fifty ended in another state."}, "notes": ["The moments are spins alone, and a site's is that within a sphere whose radius is about 0.4 of its atom's shortest bond.", "A label such as Y1 counts that element's sites, in the structure's order.", "Moments that are too large can reverse the polarisation's sign, as they do in iron.", "r²SCAN puts the magnetic metals Cr, Fe and Co too low in energy beside many of their compounds, so one that has been made can seem unstable, most of all where that element is among its competing phases.", "In our tests r²SCAN made most magnetic metals' net moments too large, a few by over half. A weak moment can be several times too large, and even a large one may not be real."], "caution": "Some of these results are doubtful; see the notes after them.", "structure": {"cell": {"a": 4.999, "c": 24.438}, "sites": [["Y", "3a", 0, 0, 0], ["Y", "3a", 0, 0, 0.1261], ["Y", "3a", 0, 0, 0.5014], ["Nb", "3a", 0, 0, 0.6247], ["Co", "3a", 0, 0, 0.3131], ["Co", "3a", 0, 0, 0.8123], ["Co", "9b", 0.1643, 0.8357, 0.8993], ["Co", "9b", 0.1688, 0.8312, 0.3932]], "relaxed_in": "r²SCAN", "starting_structure": "a calculated one from the Alexandria database"}, "values": {"magnetic_order": "ferrimagnetic", "kind_of_order_is_decided_in_this_method": false, "net_moment_μB_per_formula_unit": 7.6, "magnetisation_T": 0.5, "site_moments_μB": {"Y1": -0.26, "Y2": -0.32, "Y3": -0.28, "Nb": -0.72, "Co1": 1.46, "Co2": 1.41, "Co3": 1.41, "Co4": 1.41}, "spin_polarisation_at_fermi_level_percent": -34, "list_of_orders": [{"order": "the ground state's order (spins opposed in none of the Co1–Co4 pairs at 2.44 Å, none of the Co1–Co3 pairs at 2.45 Å, none of the Co2–Co4 pairs at 2.53 Å, none of the Co2–Co3 pairs at 2.56 Å and all of the Co4–Nb pairs at 2.87 Å)", "energy_meV_per_magnetic_atom": 0}, {"order": "spins opposed in none of the Co1–Co4 pairs at 2.44 Å, all of the Co1–Co3 pairs at 2.45 Å, none of the Co2–Co4 pairs at 2.53 Å and none of the Co2–Co3 pairs at 2.56 Å (0.1 μB on Nb)", "energy_meV_per_magnetic_atom": 11.8}, {"order": "spins opposed in none of the Co1–Co4 pairs at 2.44 Å, all of the Co1–Co3 pairs at 2.45 Å, none of the Co2–Co4 pairs at 2.53 Å, all of the Co2–Co3 pairs at 2.56 Å and all of the Co4–Nb pairs at 2.87 Å (0.2 μB on Nb)", "energy_meV_per_magnetic_atom": 33}, {"order": "spins opposed in all of the Co1–Co4 pairs at 2.44 Å, none of the Co1–Co3 pairs at 2.45 Å, none of the Co2–Co4 pairs at 2.53 Å and none of the Co2–Co3 pairs at 2.56 Å (0.1 μB on Nb)", "energy_meV_per_magnetic_atom": 33}]}, "ground_state": {"method": "r²SCAN", "program": "dft", "energy_above_hull_meV_per_atom": 116}, "notes_on_the_results": {"notes": ["By their coarse meshes of k-points, the list's energies can be several meV off.", "The polarisation is averaged over about 0.1 eV, and is negative since it favours the minority spin.", "The magnetic order is undecided, since the lowest states are too close to rank with confidence. One of them has opposed spins and no net moment, and the values are for another.", "This is the lowest state found from 64 collinear starts. The list's distances and energies, per Co, are from rougher runs with fewer k-points, on the structure relaxed from parallel spins. Some spins of a parallel start turned over by themselves, so there is no relaxed parallel state to compare with. The list leaves out further states, from +37 up."]}}